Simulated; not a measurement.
{"material": "amorphous SiO₂/largely crystalline HfO₂ with an oxide layer of 50% La and 50% Pa", "family": "dipole layers between amorphous silica and largely crystalline hafnia", "design": {"dopant": "La", "codopant": "Pa", "share": 50}, "added_cations_1e14_per_cm2": {"La": 3.63, "Pa": 3.63}, "method": "Learned potentials made this structure. NEP89 quenched the two films, and PET-MAD relaxed them, and then, with every mass set to 25 u, melted the middle of the stack at 5000 K, held it at 3200 K for 4.5 ps, cooled it to 1400 K in 9 ps and then to 100 K, and relaxed it. r²SCAN at 500 eV (PAW, Γ point, dipole correction) then relaxed it for up to 12 steps, towards 0.12 eV/Å. Atoms tagged 0 stayed where the potentials put them, and those tagged 2 moved as one body. The undoped stacks' and crystalline oxides' values were calculated beforehand in the DFT code, with the same PAW files. A threshold shift is the vacuum step of a blank, which is the same stack with a layer of HfO₂, less this stack's.", "check_against_measurements": "This method missed its check: for six elements, differences between mean shifts were 0.32 V off, where 0.25 was allowed and predicting no change gives 0.44. That supports a large change's direction, and not its size. The other quantities are unchecked. No measured shift was compared for Pa.", "limits": "There is no silicon channel, gate metal or fixed charge, and the layer was put at the interface by hand. The potentials have no explicit long-range electrostatics. PET-MAD's energies favour large dipoles more than r²SCAN's do, so it probably exaggerates differences between layers. The slab's free faces can set its gap. The melt's height is fixed by an assumed volume for each oxide, which the added thickness mostly repeats.", "note": "This is one small glass. Its step scatters from glass to glass by 0.6 to 1.2 V, depending on the layer, so only the mean of many is a prediction. A state's shares are as the DFT code divides it among the atoms, and another division would give other shares.", "zero_of_the_shifts": "The blank only adds HfO₂ to HfO₂, which should shift nothing, yet its vacuum step lies 0.26 ± 0.05 V from that of the stack with no layer, for an unknown cause. So the zero of these shifts is unsure by about that much, and those from the blank were mostly more negative than the measured ones.", "threshold_shift_of_all_cells_V": {"mean": -0.387, "standard_error": 0.07, "cells": 128, "mean_from_the_stack_with_no_layer": -0.122}, "r2SCAN": {"vacuum_step_hafnia_less_silica_eV": -0.109, "slab_gap_eV": 2.841, "highest_filled_state_shares": {"Si": 0.0, "O": 0.95, "Hf": 0.04, "La": 0.0, "Pa": 0.0}, "lowest_empty_state_shares": {"Si": 0.0, "O": 0.1, "Hf": 0.0, "La": 0.01, "Pa": 0.89}, "threshold_shift_V": -1.139, "largest_force_left_eV_per_angstrom": 0.065, "dopants": {"La": {"effective_coordination_number": 5.75, "oxygen_bond_angstrom": 2.429, "share_of_its_oxygens_on_Si": 0.3, "share_of_its_oxygens_on_Hf": 0.52}, "Pa": {"effective_coordination_number": 5.35, "oxygen_bond_angstrom": 2.189, "share_of_its_oxygens_on_Si": 0.21, "share_of_its_oxygens_on_Hf": 0.58}}, "Si_O_Si_bridges": 42, "oxygens_on_one_Si": 12, "O_O_bonds": 0}, "structure_from_the_learned_potentials": {"cell_angstrom": [10.5, 10.5, 30.0], "elements": "Si O O O O O O Si O Si O O Si O Si Si O O O O O O O Si O Si Si Si O Si O O Si O Si O O O Si Si O O O O O O Si Si O O O O O O Si Si O O O O O Si Si O O O O Si O Si O Si Hf O O Hf O O Hf Hf Hf O O Hf O O Hf O O O O O O Hf Hf O O Hf O O O O O O O O Hf O O Hf O O Hf Hf O O Hf O O O O O O Hf O Hf O O O Hf O O O Hf Hf Hf Hf O O O O O Hf Hf La O O O La O O La Pa O O O O Pa O O O O Pa O O La Pa O", "tags": "111010101010111010011001010101100011111010010110000111001101001101000001211112221112221121212212111211121112221221221211222121111212212121212222111111111111111111111111", "positions_angstrom": [[8.583, 3.458, 11.688], [3.359, 1.648, 14.523], [8.19, 7.152, 17.151], [4.388, 4.452, 6.312], [2.401, 0.612, 16.891], [7.135, 4.186, 6.244], [9.816, 2.38, 11.56], [8.097, 5.47, 6.62], [7.378, 2.583, 12.332], [2.338, 1.19, 6.056], [6.422, 1.487, 10.034], [5.652, 2.505, 7.689], [5.661, 7.414, 9.907], [7.028, 6.537, 10.112], [0.126, 5.37, 12.584], [0.326, 8.301, 8.681], [6.426, 0.17, 12.251], [5.387, 7.601, 8.289], [7.51, 8.94, 7.223], [3.903, 10.321, 11.535], [2.883, 7.285, 13.088], [2.685, 3.723, 8.024], [7.8, 0.941, 7.813], [0.891, 2.756, 11.365], [9.202, 10.196, 5.667], [6.276, 1.662, 11.626], [0.176, 9.542, 5.999], [5.211, 3.002, 17.318], [9.549, 5.746, 5.919], [3.47, 1.352, 11.312], [0.204, 6.385, 11.332], [5.148, 8.707, 6.027], [6.307, 1.23, 8.461], [0.181, 9.492, 7.613], [3.016, 0.352, 15.373], [5.106, 5.923, 13.642], [9.614, 8.286, 9.835], [4.588, 6.793, 11.004], [7.367, 5.168, 9.333], [5.132, 10.328, 6.284], [9.146, 4.644, 12.609], [1.743, 5.409, 6.084], [5.978, 4.854, 8.525], [2.028, 1.731, 11.938], [0.517, 6.892, 7.891], [3.433, 1.755, 9.744], [4.419, 7.02, 12.673], [0.481, 6.482, 6.317], [0.49, 7.967, 5.531], [2.345, 2.781, 5.598], [3.814, 0.568, 5.738], [5.901, 8.94, 10.417], [1.444, 8.377, 9.923], [1.162, 4.138, 12.177], [2.765, 4.144, 6.454], [6.256, 7.944, 6.959], [7.938, 4.031, 10.328], [5.231, 8.437, 12.91], [8.501, 5.274, 8.195], [4.755, 2.228, 11.938], [6.557, 0.323, 5.621], [7.849, 10.387, 6.552], [5.32, 9.558, 11.785], [0.145, 8.705, 12.489], [1.267, 0.123, 5.426], [1.053, 2.754, 9.752], [5.297, 0.058, 7.909], [2.272, 2.344, 8.769], [1.971, 1.234, 7.639], [5.749, 4.013, 7.135], [7.004, 6.656, 6.34], [0.244, 7.99, 11.043], [9.925, 2.2, 24.138], [9.823, 0.389, 20.725], [4.519, 3.93, 20.841], [0.483, 5.717, 20.388], [4.069, 3.768, 16.5], [3.527, 3.949, 24.565], [2.084, 7.447, 23.043], [4.675, 5.697, 24.131], [3.094, 4.015, 19.38], [9.813, 3.682, 20.186], [4.554, 7.586, 20.289], [9.923, 5.699, 24.147], [5.925, 5.698, 22.546], [5.967, 0.447, 24.513], [0.503, 2.08, 20.402], [1.766, 4.007, 20.953], [8.775, 7.45, 24.574], [8.143, 0.18, 17.153], [8.778, 0.456, 24.573], [1.884, 0.366, 20.847], [8.776, 3.948, 24.569], [4.674, 9.194, 24.137], [0.562, 9.094, 20.432], [0.674, 9.192, 22.562], [7.103, 8.56, 15.071], [8.192, 4.109, 18.955], [7.072, 3.955, 20.852], [0.718, 3.951, 24.512], [7.034, 7.532, 20.935], [7.061, 5.814, 19.098], [9.81, 1.021, 15.276], [3.202, 9.196, 22.749], [7.073, 9.196, 18.955], [6.565, 3.547, 14.845], [1.438, 7.972, 14.3], [8.454, 2.2, 22.75], [0.718, 0.449, 24.512], [7.34, 7.449, 23.04], [7.058, 0.434, 20.923], [3.526, 7.447, 24.564], [9.926, 9.198, 24.149], [5.584, 5.779, 20.446], [8.453, 9.201, 22.762], [3.199, 5.698, 22.748], [8.402, 0.321, 19.277], [0.681, 2.198, 22.556], [1.794, 9.369, 18.769], [9.581, 5.79, 18.835], [0.673, 5.702, 22.56], [3.205, 2.196, 22.755], [5.968, 3.954, 24.512], [5.842, 2.251, 20.487], [3.527, 0.445, 24.568], [5.628, 9.25, 20.416], [4.347, 9.892, 15.5], [4.542, 0.546, 20.509], [9.77, 7.456, 20.681], [7.341, 0.45, 23.045], [10.22, 1.23, 18.38], [8.452, 5.7, 22.759], [5.966, 7.444, 24.508], [8.31, 7.451, 19.243], [7.338, 3.95, 23.04], [3.066, 0.478, 19.039], [4.674, 2.197, 24.144], [1.758, 7.405, 20.841], [5.928, 2.204, 22.561], [6.552, 3.908, 17.458], [0.717, 7.45, 24.521], [5.928, 9.193, 22.555], [2.089, 3.947, 23.039], [2.09, 0.446, 23.041], [8.691, 9.78, 13.87], [10.107, 8.732, 15.443], [1.72, 5.484, 18.784], [1.774, 7.262, 16.119], [10.176, 6.021, 16.493], [9.08, 3.718, 17.044], [7.463, 2.12, 19.081], [4.353, 3.625, 14.24], [6.102, 9.786, 16.578], [4.376, 5.461, 18.815], [9.698, 9.1, 18.731], [5.741, 1.568, 16.727], [0.449, 6.072, 13.985], [6.712, 6.389, 15.724], [5.317, 7.444, 16.749], [1.863, 9.904, 14.713], [4.572, 2.491, 18.753], [8.332, 5.767, 14.941], [0.103, 10.331, 16.848], [2.038, 2.264, 19.066], [4.58, 9.674, 18.362], [3.242, 7.394, 18.162], [7.886, 2.335, 15.893], [7.176, 0.732, 14.788]]}, "structure_after_r2SCAN": {"cell_angstrom": [10.5, 10.5, 30.0], "elements": "Si O O O O O O Si O Si O O Si O Si Si O O O O O O O Si O Si Si Si O Si O O Si O Si O O O Si Si O O O O O O Si Si O O O O O O Si Si O O O O O Si Si O O O O Si O Si O Si Hf O O Hf O O Hf Hf Hf O O Hf O O Hf O O O O O O Hf Hf O O Hf O O O O O O O O Hf O O Hf O O Hf Hf O O Hf O O O O O O Hf O Hf O O O Hf O O O Hf Hf Hf Hf O O O O O Hf Hf La O O O La O O La Pa O O O O Pa O O O O Pa O O La Pa O", "tags": "111010101010111010011001010101100011111010010110000111001101001101000001211112221112221121212212111211121112221221221211222121111212212121212222111111111111111111111111", "positions_angstrom": [[8.558, 3.416, 11.644], [3.172, 1.672, 14.301], [8.022, 7.178, 16.964], [4.388, 4.452, 6.312], [2.233, 0.724, 16.698], [7.135, 4.186, 6.244], [9.774, 2.329, 11.503], [8.097, 5.47, 6.62], [7.349, 2.567, 12.309], [2.338, 1.19, 6.056], [6.417, 1.495, 10.026], [5.652, 2.505, 7.689], [5.646, 7.4, 9.895], [7.008, 6.519, 10.128], [0.104, 5.331, 12.511], [0.326, 8.301, 8.681], [6.387, 0.149, 12.197], [5.387, 7.601, 8.289], [7.51, 8.94, 7.223], [3.873, 10.301, 11.452], [2.738, 7.382, 12.929], [2.685, 3.723, 8.024], [7.8, 0.941, 7.813], [0.846, 2.708, 11.313], [9.202, 10.196, 5.667], [6.238, 1.653, 11.617], [0.176, 9.542, 5.999], [4.994, 3.037, 17.128], [9.549, 5.746, 5.919], [3.434, 1.33, 11.282], [0.172, 6.341, 11.256], [5.148, 8.707, 6.027], [6.307, 1.23, 8.461], [0.181, 9.492, 7.613], [2.849, 0.406, 15.195], [4.914, 5.95, 13.55], [9.572, 8.239, 9.772], [4.513, 6.799, 10.923], [7.363, 5.164, 9.334], [5.132, 10.328, 6.284], [9.131, 4.608, 12.54], [1.743, 5.409, 6.084], [5.978, 4.854, 8.525], [1.961, 1.653, 11.852], [0.517, 6.892, 7.891], [3.44, 1.773, 9.726], [4.274, 7.06, 12.575], [0.481, 6.482, 6.317], [0.49, 7.967, 5.531], [2.345, 2.781, 5.598], [3.814, 0.568, 5.738], [5.915, 8.923, 10.388], [1.401, 8.387, 9.94], [1.143, 4.092, 12.122], [2.765, 4.144, 6.454], [6.256, 7.944, 6.959], [7.909, 3.995, 10.292], [5.14, 8.432, 12.84], [8.501, 5.274, 8.195], [4.715, 2.208, 11.91], [6.557, 0.323, 5.621], [7.849, 10.387, 6.552], [5.283, 9.546, 11.726], [-0.013, 8.664, 12.432], [1.267, 0.123, 5.426], [1.018, 2.738, 9.705], [5.297, 0.058, 7.909], [2.272, 2.344, 8.769], [1.971, 1.234, 7.639], [5.749, 4.013, 7.135], [7.004, 6.656, 6.34], [0.168, 7.949, 11.004], [9.678, 2.276, 23.91], [9.578, 0.466, 20.526], [4.279, 3.99, 20.607], [0.273, 5.801, 20.174], [3.836, 3.794, 16.321], [3.28, 4.025, 24.336], [1.837, 7.524, 22.814], [4.428, 5.773, 23.902], [2.857, 4.088, 19.146], [9.575, 3.738, 19.98], [4.334, 7.65, 20.097], [9.676, 5.775, 23.918], [5.678, 5.774, 22.317], [5.72, 0.523, 24.284], [0.265, 2.152, 20.178], [1.536, 4.1, 20.716], [8.528, 7.527, 24.345], [7.927, 0.266, 16.962], [8.531, 0.532, 24.344], [1.649, 0.434, 20.611], [8.529, 4.024, 24.34], [4.427, 9.271, 23.908], [0.32, 9.178, 20.21], [0.427, 9.269, 22.333], [6.912, 8.573, 14.965], [7.967, 4.19, 18.763], [6.828, 4.035, 20.621], [0.471, 4.027, 24.282], [6.805, 7.62, 20.704], [6.83, 5.896, 18.875], [9.636, 1.035, 15.159], [2.955, 9.272, 22.52], [6.834, 9.263, 18.712], [6.382, 3.634, 14.715], [1.292, 8.017, 14.19], [8.207, 2.277, 22.52], [0.471, 0.526, 24.283], [7.093, 7.526, 22.811], [6.82, 0.496, 20.689], [3.28, 7.524, 24.335], [9.678, 9.275, 23.92], [5.354, 5.841, 20.226], [8.206, 9.278, 22.533], [2.952, 5.774, 22.519], [8.167, 0.4, 19.072], [0.434, 2.274, 22.327], [1.526, 9.489, 18.5], [9.352, 5.855, 18.666], [0.426, 5.778, 22.331], [2.958, 2.273, 22.526], [5.721, 4.03, 24.283], [5.606, 2.322, 20.272], [3.28, 0.522, 24.339], [5.393, 9.32, 20.204], [4.169, 9.948, 15.328], [4.309, 0.624, 20.316], [9.537, 7.545, 20.48], [7.094, 0.527, 22.816], [10.006, 1.298, 18.188], [8.205, 5.777, 22.53], [5.72, 7.52, 24.279], [8.09, 7.524, 19.047], [7.091, 4.027, 22.811], [2.855, 0.575, 18.844], [4.426, 2.274, 23.915], [1.531, 7.489, 20.575], [5.68, 2.28, 22.332], [6.313, 3.97, 17.287], [0.47, 7.526, 24.292], [5.681, 9.27, 22.326], [1.842, 4.023, 22.81], [1.843, 0.523, 22.812], [8.529, 9.766, 13.796], [9.973, 8.743, 15.331], [1.474, 5.546, 18.528], [1.652, 7.307, 15.984], [10.034, 6.025, 16.355], [8.844, 3.814, 16.848], [7.247, 2.193, 18.859], [4.169, 3.67, 14.083], [5.902, 9.782, 16.446], [4.155, 5.527, 18.596], [9.468, 9.183, 18.521], [5.548, 1.61, 16.543], [0.418, 6.042, 13.902], [6.557, 6.376, 15.61], [5.182, 7.539, 16.604], [1.672, 9.954, 14.584], [4.332, 2.522, 18.545], [8.195, 5.871, 14.767], [-0.016, 10.379, 16.717], [1.809, 2.343, 18.85], [4.342, 9.731, 18.18], [3.044, 7.47, 17.985], [7.677, 2.344, 15.763], [6.992, 0.775, 14.635]]}, "run_times": ["melt and quench of 2 cells with the learned potential PET-MAD, 64 runs (168 atoms): 1,933 to 6,230 s each on 4 vCPUs (AMD EPYC, Intel Xeon).", "r²SCAN relaxation, 128 runs (168 atoms): 371 to 2,107 s each on 16 vCPUs (AMD EPYC, Intel Xeon).", "HSE06 single point, 4 runs (168 atoms): 621 to 896 s each on 16 vCPUs (AMD EPYC, Intel Xeon)."]}